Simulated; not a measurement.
{"material": "amorphous Ge₃₁As₂₈Se₄₁", "nominal_atomic_percent": {"As": 28.0, "Ge": 31.0, "Se": 41.0}, "how_its_cells_were_made": "A learned potential (a NEP) cooled 6 melts of about 100 atoms (starting temperature 1200 K) at 0.7 K/ps, under 0.3 GPa, and another, PET-MAD, annealed them. VASP, in r²SCAN+rVV10 without spin, then relaxed each glass's atoms and volume at 0 K. The melts were cooled under a load, which was chosen to bring six trial glasses near their measured densities. So fast a quench leaves more disorder than a real glass has, and the composition may really crystallise or unmix.", "cell": "Number 5 of 6. One cell's values scatter about the glass's.", "atoms_in_the_cell": {"As": 28, "Ge": 31, "Se": 41}, "structure": {"method": "A learned potential's quench, last relaxed in r²SCAN+rVV10 by our DFT code.", "cubic_cell_side_angstrom": 13.982, "positions_angstrom": {"As": [[8.85, 9.86, 12.12], [11.55, 6.95, 11.32], [7.47, 2.94, 8.08], [11.87, 9.29, 4.22], [2.27, 4.44, 1.87], [8.98, 7.84, 2.37], [5.83, 12.9, 4.73], [13.82, 9.58, 8.67], [3.8, 0.57, 12.96], [3.03, 5.59, 10.04], [11.28, 7.2, 3.01], [7.04, 8.63, 13.3], [10.64, 8.47, 13.14], [2.23, 9.08, 9.02], [0.19, 1.86, 3.58], [7.59, 6.29, 4.8], [5.7, 4.0, 6.8], [8.82, 7.02, 0.08], [9.38, 6.24, 10.48], [1.54, 7.52, 10.83], [8.54, 2.24, 5.89], [8.94, 10.33, 2.29], [6.8, 3.32, 4.69], [13.4, 7.27, 9.5], [7.14, 6.05, 7.18], [5.74, 3.65, 13.72], [1.11, 13.61, 3.91], [5.09, 9.21, 6.61]], "Ge": [[4.12, 11.16, 5.5], [0.79, 10.76, 0.64], [3.69, 4.59, 4.05], [12.44, 3.0, 5.92], [13.45, 11.06, 10.58], [10.19, 0.01, 1.8], [6.73, 9.94, 1.35], [8.19, 8.42, 10.23], [6.73, 8.64, 4.79], [9.48, 5.64, 8.12], [6.89, 0.6, 8.45], [6.47, 10.79, 7.9], [1.38, 2.21, 1.47], [12.47, 4.7, 12.62], [1.85, 8.41, 4.05], [4.68, 12.23, 13.22], [10.34, 13.28, 8.9], [5.08, 11.86, 9.75], [7.26, 12.84, 6.78], [2.34, 0.1, 5.99], [2.82, 11.03, 10.46], [12.11, 12.57, 2.6], [0.03, 5.76, 1.95], [12.04, 12.98, 12.8], [4.97, 6.34, 11.36], [1.58, 3.38, 5.03], [10.09, 6.2, 4.92], [11.69, 2.7, 9.97], [2.56, 5.32, 13.6], [11.99, 1.45, 13.33], [6.6, 1.79, 2.37]], "Se": [[8.59, 9.78, 8.32], [5.64, 12.07, 1.38], [13.88, 8.73, 5.4], [3.2, 6.79, 5.15], [8.48, 0.37, 3.34], [13.66, 13.15, 0.84], [5.55, 8.39, 2.71], [12.33, 10.22, 2.05], [9.76, 12.83, 13.77], [4.5, 0.86, 5.27], [4.19, 7.02, 13.52], [2.79, 3.88, 11.72], [3.03, 10.54, 12.83], [0.36, 6.3, 13.41], [10.35, 2.7, 11.89], [1.63, 2.06, 7.1], [13.58, 3.96, 10.48], [10.4, 3.82, 4.64], [11.15, 2.15, 1.45], [13.53, 9.87, 12.63], [7.74, 3.6, 1.06], [6.44, 11.82, 11.73], [12.98, 12.83, 4.81], [10.95, 7.09, 6.94], [6.63, 4.67, 11.7], [3.16, 0.6, 1.33], [4.74, 0.23, 9.39], [12.37, 0.57, 9.11], [2.82, 10.57, 3.59], [5.81, 8.11, 10.01], [13.86, 4.96, 5.64], [8.26, 10.48, 4.59], [10.72, 3.5, 7.94], [9.7, 12.86, 6.63], [11.08, 11.25, 10.02], [1.33, 7.89, 1.84], [1.13, 12.75, 10.36], [8.53, 0.09, 10.16], [0.29, 2.43, 13.31], [2.57, 12.01, 7.14], [6.09, 1.33, 13.15]]}}, "density": {"method": "The volume that VASP's r²SCAN+rVV10 gave after the learned potential's quench.", "known_error": "It was about 4% under the measured density in 32 chalcogenide glasses and films.", "g_per_cm3": 4.61}, "thermal_conductivity": {"method": "Calculated by the harmonic theory of Allen and Feldman, in r²SCAN+rVV10 without spin, by our plane-wave PAW DFT code. That relaxed the cell's atoms again at its volume, to 0.003 eV/Å, and found its force constants by perturbation theory, at 300 eV and Γ. They were interpolated to 4×4×4 wavevectors, with the long-ranged forces of the Born charges. A mode's diffusivity sums its couplings to the others by the heat flux, and we gave that sum's delta function a Gaussian's standard deviation of 0.43 meV, which is four spacings of the lower half of the modes. The modes have Bose–Einstein statistics, and the structure is frozen at every temperature. Anharmonicity, the long free paths of sound waves, any electrons' heat and a film's interfaces are left out.", "known_error": "It usually reads low, and it failed its check on changes. For about 35 chalcogenide glasses and films at room temperature, it gave a median of about 0.75 of the measured value, and 0.6 to 1.15 for eight in ten. Most bulk selenides read about 0.7, as did Ge₂Sb₂Te₅, the best-measured film, while one laboratory's films and two Te-rich glasses mostly read high. It followed the changes among bulk Ge–Ga–Se glasses, but among like tellurides it did worse than assuming none. Other temperatures are unchecked, and many such glasses soften or crystallise below 600 K.", "at_300_k_w_per_m_k": 0.187, "along_x_y_and_z_at_300_k_w_per_m_k": [0.192, 0.205, 0.166], "by_temperature_w_per_m_k": {"100 K": 0.166, "150 K": 0.178, "200 K": 0.183, "250 K": 0.186, "300 K": 0.187, "400 K": 0.189, "500 K": 0.19, "600 K": 0.19}}, "dielectric_response": {"method": "Perturbation theory in r²SCAN+rVV10 by our DFT code, on one shifted k-point, with the ions' part from the harmonic modes at Γ. One soft mode can dominate that part in a cell.", "known_error": "These weren't checked against measurements, and defect levels in a quenched cell's gap can inflate them. In 99 chalcogenide cells the electronic constant was a median 6% above that of a method in VASP, and the static one 9%.", "electronic_dielectric_constant": 9.75, "static_dielectric_constant": 16.4, "mean_born_charges_e": {"As": 0.09, "Ge": 2.14, "Se": -1.67}}, "run_times": ["r²SCAN+rVV10 relaxation, perturbation theory with a field and Allen–Feldman sums in our DFT code (100 atoms): 930 s on 16 vCPUs (AMD EPYC)."]}